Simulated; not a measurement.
{"formula": "LaMnSi2", "space_group": "Pnma", "property": "magnetic ground state among collinear orders", "method": {"name": "r²SCAN", "program": "dft", "known_error": "On metals of V to Ni other than oxides and halides in our tests, it told rightly whether a magnet has a net moment or is an antiferromagnet in 82 of 96, made strong magnets' net moments 14% too large on average, and gave moments to 13 of 22 that have no magnetic order. Its competing phases and elements may have used any of our builds. Put on one zero, their energies agreed within 0.13 meV per atom in nine of ten, but about one magnetic run in fifty ended in another state."}, "notes": ["The moments are spins alone, and a site's is that within a sphere whose radius is about 0.4 of its atom's shortest bond.", "A label such as Si2 counts that element's sites, in the structure's order.", "Plain r²SCAN's moments in the antiferromagnetic metals that we tested were about right where the measured ones are large, but 1 to 2 μB too high where those are about 2 μB or less. Plain r²SCAN also gives moments, small or large, to many metals that have no magnetic order."], "caution": "Some of these results are doubtful; see the notes after them.", "structure": {"cell": {"a": 7.554, "b": 3.971, "c": 10.485}, "sites": [["La", "4c", 0.1365, 0.25, 0.1286], ["Mn", "4c", 0.4966, 0.25, 0.896], ["Si", "4c", 0.1759, 0.25, 0.8167], ["Si", "4c", 0.2119, 0.25, 0.4299]], "relaxed_in": "r²SCAN", "starting_structure": "a calculated one from the Alexandria database"}, "values": {"magnetic_order": "antiferromagnetic", "kind_of_order_is_decided_in_this_method": true, "net_moment_μB_per_formula_unit": 0.0, "site_moments_μB": {"Mn": [3.39, -3.39], "Si2": [0.06, -0.06]}, "list_of_orders": [{"order": "the ground state's order (spins opposed in none of the Mn–Mn pairs at 2.94 Å and all at 4.89 Å)", "energy_meV_per_magnetic_atom": -49}, {"order": "spins opposed in none of the Mn–Mn pairs at 2.94 Å and half at 4.89 Å", "energy_meV_per_magnetic_atom": -16.4}, {"order": "parallel spins", "energy_meV_per_magnetic_atom": 0}, {"order": "spins opposed in half of the Mn–Mn pairs at 2.94 Å and half at 4.89 Å", "energy_meV_per_magnetic_atom": 6.1}, {"order": "spins opposed in all of the Mn–Mn pairs at 2.94 Å and none at 4.89 Å", "energy_meV_per_magnetic_atom": 42}]}, "measured": ["Measured on LaMnSi2 (Cmcm): net moment 0.45 μB/atom (extrapolated to infinite field, at 4.2 K, by magnetic measurements, on a polycrystal).", "Measured on LaMnSi2 (Cmcm): saturation moment per atom 0.45 μB (powder, 4.2 K, magnetisation extrapolated to infinite field)."], "ground_state": {"method": "r²SCAN", "program": "dft", "energy_above_hull_meV_per_atom": 28}, "notes_on_the_results": {"notes": ["By their coarse meshes of k-points, the list's energies can be several meV off.", "Another structure of this formula, a measured one (COD 1518117) in space group Cmcm, lies 26 meV per atom below the crystal.", "Spins are parallel out to 3.97 Å, and opposed in all of the Mn–Mn pairs at 4.86 Å and in all at 6.28 Å. The spins form alternating (100) layers, 3.8 Å apart.", "This is the lowest state found from ten collinear starts. The list's distances and energies, per Mn, are from rougher runs with fewer k-points, on the structure relaxed from parallel spins. With the two compared states relaxed and with the full k-points, this state lies 53 meV per Mn below parallel spins. The list leaves out further states, from +43 up."]}}